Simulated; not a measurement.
{"formula": "NdRuGe", "space_group": "P4/nmm", "property": "optical response and colour of a metal", "method": {"name": "r²SCAN", "program": "our DFT code", "known_error": "In our tests on 21 metals, its reflectance near 633 nm missed the measured one by 4 percentage points in the median, but by 19 to 28 in copper, TiN and AuAl₂, and in an earlier test by 38 in VN."}, "notes": ["The spectrum is that of independent particles, without local fields or spin–orbit coupling. The free electrons' damping isn't calculated, but taken as 0.1 eV. The transitions between bands are smeared by 0.1 eV, and their lifetimes, which would smooth peaks and dips, are left out.", "A reflectance is a flat surface's at normal incidence, and the colour is that of its mirror reflection in daylight. They and ε are means over polarisations. The film is free-standing and has that mean ε, and the sunlight is AM1.5G. The sphere is far smaller than the wavelength, and a value for a range is a mean over photon energy. The dip is the lowest clear local minimum from 390 to 750 nm, and its place is only rough.", "The 4f electrons of Nd are held in the core, so every transition from or to them is missing.", "The lowest plasmon is taken as the first energy at which ε₁ rises through zero with an ε₂ under 2, or under 5 if that zero is sharp. The strongest peak of energy loss can lie far higher. Over 8 eV ε₁ often grazes zero, so the plasmon can be many eV wide, and another zero could have counted. Its energy hasn't been tested against measurement.", "The remaining notes are on the crystal's structure and ground state.", "Nd is calculated as trivalent, with its 4f electrons held in the core, so their moment and levels are left out. Its PAW file is pslibrary's, regenerated with an added f projector that was set by agreement with VASP."], "caution": "The crystal's structure or ground state is in some doubt; see the notes after the results.", "structure": {"origin_choice": 2, "cell": {"a": 4.308, "c": 6.852}, "sites": [["Nd", "2c", 0.25, 0.25, 0.3114], ["Ru", "2a", 0.75, 0.25, 0], ["Ge", "2c", 0.25, 0.25, 0.81]], "relaxed_in": "r²SCAN", "starting_structure": "a calculated one from the Materials Project"}, "values": {"unscreened_plasma_energy_of_free_electrons_eV": 3.18, "least_unscreened_plasma_energy_over_polarisations_eV": 3.06, "polarisation_of_plasmon_and_onset": "none, as they are those of the mean ε", "lowest_plasmon_eV": 14.88, "interband_onset_eV": null, "reflectance_percent": {"450 nm": 45, "550 nm": 49, "633 nm": 44, "650 nm": 43}, "permittivity_at_633_nm": {"ε1": 7.7, "ε2": 16}, "dip_in_reflectance": {"wavelength_nm": 420, "reflectance_percent": 39}, "interband_ε2": {"0.5 eV": 50, "0.75 eV": 23, "1 eV": 20, "1.25 eV": 21, "1.5 eV": 16, "2 eV": 16, "3 eV": 10, "5 eV": 9.4}, "colour_CIELAB": {"L*": 75, "a*": -6, "b*": 3, "C*": 7}, "sunlight_absorbed_by_an_opaque_piece_percent": 50, "daylight_through_a_10_nm_film_percent": 24, "width_of_hyperbolic_range_eV": 0.0, "absorption_of_a_small_sphere_in_water_um2_per_um3": {"400 to 700 nm": 15, "700 to 1350 nm": 6.8}, "mean_interband_ε2_from_800_to_2500_nm": 23}, "ground_state": {"method": "r²SCAN", "program": "our DFT code", "energy_above_hull_meV_per_atom": 0, "magnetic_order_without_4f_moments": "none"}, "notes_on_the_results": {"notes": ["The free electrons' plasma energy is 3.18 eV (3.1 across c and 3.4 along c). The mean ε₁ first rises through zero at 0.89 eV, but with an ε₂ of 21 that is too damped to count as a plasmon. The lowest zero that is sharp, or has little loss, is the plasmon at 14.88 eV.", "Up to 8 eV, the mean ε₂ of the transitions between bands has local peaks of 19 at 2.2 eV and 12 at 4.6 eV. It is already over 1 at 0.3 eV, the lowest energy that is looked at, so no onset is given. A clear window, in which it stays under 1 just above the plasmon, is looked for only where the plasmon lies under 5 eV.", "At 633 nm, by axis, ε is 9.0 + 19i across c and 5.2 + 9.4i along c. Depending on the polarisation, it reflects 48% across c and 35% along c, a contrast of 13 points.", "Between 0.5 and 5 eV, a small sphere of it in water absorbs with its most prominent peak at 3.38 eV, where its cross-section for each volume is 33 μm² per μm³ and ε is −0.41 + 8.1i for the polarisation that absorbs most. By 5 eV that cross-section has risen further, to 54. The sphere's plasmon needs ε₁ near −3.5 and a small ε₂.", "From 0.79 eV to 1.74 eV, ε₁ is negative for one polarisation and positive for another, and that is the widest of several such stretches. But to count as hyperbolic it has to be larger in size than ε₂ in both, and no such range is 0.05 eV wide. Within that stretch it comes nearest at 1.47 eV, where ε is 9.4 + 18i across c and −7.1 + 14i along c.", "The remaining notes are on the crystal's structure and ground state.", "Learned potentials relaxed some other structures of this formula and put them higher, and DFT didn't calculate them, so one may still be lower."]}, "run_times": {"this_property": ["Our DFT code, r²SCAN single point with independent-particle optics (6 atoms, 490 k-points, 57 empty bands): 6.7 min on 4 vCPUs (AMD EPYC)."]}}